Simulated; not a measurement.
{"formula": "Ag2NiMn2S6", "space_group": "C2/m", "property": "altermagnetism and spin splitting", "method": {"name": "r²SCAN", "program": "dft", "known_error": "Its classing of a given order agreed with a second analysis for all 137 antiferromagnets in our tests, so it is as sure as the calculated order and structure."}, "notes": ["The remaining notes are on the crystal's structure and ground state.", "r²SCAN's large moments can open a gap in a chalcogenide or pnictide of Fe, Co or Ni that is really a metal, as FeSe is, though a real gap may also be over twice as wide.", "r²SCAN can choose the wrong magnetic order, or give one to a crystal that really has none."], "values": {"is_altermagnet": false, "largest_spin_moment_within_a_sphere_μB": 2.99}, "structure": {"cell": {"a": 5.944, "b": 10.318, "c": 7.757, "beta": 113.48}, "sites": [["Ag", "4g", 0, 0.183, 0], ["Ni", "2c", 0, 0, 0.5], ["Mn", "4h", 0, 0.3411, 0.5], ["S", "4i", 0.4374, 0, 0.6836], ["S", "8j", 0.0755, 0.1695, 0.3232]], "relaxed_in": "r²SCAN", "starting_structure": "a calculated one from the Alexandria database"}, "ground_state": {"method": "r²SCAN", "program": "dft", "energy_above_hull_meV_per_atom": 39, "magnetic_order": "antiferromagnetic"}, "notes_on_the_results": {"notes": ["In the calculated order, spins are parallel out to 3.28 Å, and opposed in all of the Mn–Ni pairs at 3.39 Å and in all of the Mn–Mn pairs at 3.52 Å. The real crystal's pattern can be another.", "It isn't an altermagnet, since a translation takes one spin's atoms to the other's, which makes the two spins' bands the same at every k-point. None of the orders that were searched is one."]}}